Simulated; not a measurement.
{"formula": "Sm2O2Te", "space_group": "I4/mmm", "property": "phonon spectrum", "method": {"name": "harmonic phonons by finite displacements in r²SCAN", "program": "Our DFT code for the forces and phonopy 4.13 for the interpolation, with our own scripts for the force constants and sums", "known_error": "In our tests of r²SCAN on insulators without moments, the highest optical frequency at Γ, without any longitudinal shift, was typically 1.3% from the measured one (91 crystals) and the entropy at 298 K 1.2% (62), with nine in ten within about 6 and 4%, but one soft polar mode was 30% too low."}, "notes": ["The force constants are from frozen waves at 10 distinct wavevectors, on a superlattice that is at least 11 Å across.", "The LO–TO splitting is from Born charges and ε∞ found by perturbation theory in our DFT code with r²SCAN.", "The optical frequencies at Γ are without the shift of the longitudinal modes.", "The sums over the modes are given whether or not the crystal survives to each temperature, and leave out anharmonicity and thermal expansion.", "The sums also lack the part of the 4f electrons that are held in the core.", "An instability between the calculated wavevectors could be missed, as could a weak one to a uniform strain.", "The Debye temperature is that of a Debye spectrum with the same mean frequency, and can lie far from the usual one, which rests on the sound waves.", "The dispersion's lines are in the reciprocal axes of the conventional cell, and run from Γ up to the wave that doubles the primitive cell. A point with * is interpolated, which is least sure for the lowest branches, and can make a real mode imaginary. At ζ = 0 the longitudinal modes have their shift for that direction.", "Wavevectors q are in the reciprocal axes of the conventional cell.", "Our tests of these vibrations against measurement had no crystal with a partly filled 4f shell in the core.", "The values leave out spin–orbit coupling.", "The remaining notes are on the crystal's structure and ground state.", "Sm is calculated as trivalent, with its 4f electrons held in the core, so their moment and levels are left out. Its PAW file is pslibrary's, regenerated with an added f projector that was set by agreement with VASP.", "Sm's empty 4f level may really lie below the conduction band, and narrow the gap.", "The gap in r²SCAN is typically 20 to 30% too narrow, by our tests.", "The ground state's values with spin–orbit coupling are our DFT code's without it, plus the changes that VASP finds in r²SCAN, since our DFT code can't add it with our PAW files that hold 4f electrons in the core."], "structure": {"cell": {"a": 4.003, "c": 12.748}, "sites": [["Sm", "4e", 0, 0, 0.339], ["O", "4d", 0, 0.5, 0.25], ["Te", "2a", 0, 0, 0]], "relaxed_in": "r²SCAN", "starting_structure": "a measured one from the Crystallography Open Database"}, "values": {"has_imaginary_modes": false, "highest_frequency_cm-1": 575, "optical_frequencies_at_gamma_cm-1": [67, 67, 102, 123, 123, 193, 357, 357, 359, 438, 497, 497], "highest_longitudinal_frequency_at_gamma_cm-1": 546, "frequencies_at_zone_boundary_cm-1": {"q = (1/2, 0, 1/2)": [26, 85, 91, 92, 102, 103, 109, 181, 196, 364, 376, 434, 436, 497, 509], "q = (0, 0, 1)": [33, 33, 59, 59, 89, 103, 122, 122, 187, 358, 360, 360, 497, 497, 546], "q = (1/2, 1/2, 0)": [85, 91, 95, 111, 116, 122, 138, 200, 204, 326, 331, 336, 337, 564, 575]}, "dispersion_cm-1": {"(ζ, 0, 0)": {"ζ = 0": [0, 0, 0, 67, 95, 102, 123, 123, 193, 357, 359, 438, 479, 497, 497], "ζ = 1/4*": [42, 43, 73, 86, 98, 112, 118, 153, 185, 354, 382, 404, 482, 490, 512], "ζ = 1/2": [26, 81, 91, 96, 102, 103, 111, 179, 198, 370, 370, 435, 435, 501, 505], "ζ = 3/4*": [51, 68, 72, 76, 93, 96, 116, 169, 178, 356, 379, 443, 451, 480, 510], "ζ = 1": [33, 33, 59, 59, 89, 103, 122, 122, 187, 358, 360, 360, 497, 497, 546]}, "(ζ, ζ, 0)": {"ζ = 0": [0, 0, 0, 67, 95, 102, 123, 123, 193, 357, 359, 438, 479, 497, 497], "ζ = 1/8*": [28, 42, 61, 73, 100, 107, 126, 137, 187, 346, 362, 418, 480, 496, 515], "ζ = 1/4": [58, 77, 83, 87, 95, 121, 129, 167, 190, 334, 356, 384, 432, 533, 542], "ζ = 3/8*": [85, 89, 94, 95, 102, 129, 130, 193, 199, 326, 345, 349, 369, 559, 563], "ζ = 1/2": [85, 91, 95, 111, 116, 122, 138, 200, 204, 326, 331, 336, 337, 564, 575]}, "(0, 0, ζ)": {"ζ = 0": [0, 0, 0, 67, 67, 123, 123, 130, 193, 357, 357, 359, 497, 497, 546], "ζ = 1/4*": [11, 11, 27, 66, 66, 123, 123, 128, 192, 358, 358, 359, 497, 497, 546], "ζ = 1/2": [22, 22, 52, 64, 64, 122, 123, 123, 190, 358, 359, 359, 497, 497, 546], "ζ = 3/4*": [30, 30, 60, 60, 75, 113, 122, 122, 188, 358, 360, 360, 497, 497, 546], "ζ = 1": [33, 33, 59, 59, 89, 103, 122, 122, 187, 358, 360, 360, 497, 497, 546]}}, "density_of_states": {"bin_width_cm-1": 40, "percent_of_modes": [2, 12, 27, 8, 11, 0, 0, 0, 10, 9, 5, 3, 6, 6, 1]}, "mean_frequency_cm-1": 239, "mean_frequency_by_element_cm-1": {"Sm": 135, "O": 420, "Te": 84}, "debye_temperature_of_the_mean_frequency_K": 458, "widest_gap_cm-1": 122, "branch_groups": [{"branches": 9, "range_cm-1": [0, 204], "kinetic_energy_percent": {"Sm": 65, "Te": 33}}, {"branches": 6, "range_cm-1": [326, 575], "kinetic_energy_percent": {"O": 97}}], "zero_point_energy_meV_per_atom": 44.4, "vibrational_free_energy_meV_per_atom": {"50 K": 44, "100 K": 40, "200 K": 22, "298 K": -5, "600 K": -127, "1000 K": -347}, "vibrational_entropy_J_per_K_mol_atoms": {"50 K": 4.0, "100 K": 11.1, "200 K": 22.1, "298 K": 30.3, "600 K": 46.3, "1000 K": 58.8}, "isochoric_heat_capacity_J_per_K_mol_atoms": {"50 K": 7.3, "100 K": 13.0, "200 K": 18.9, "298 K": 21.6, "600 K": 24.0, "1000 K": 24.6}, "isochoric_specific_heat_at_298_K_J_per_g_K": 0.235, "mean_on_site_force_constant_N_per_m": {"Sm": 201, "O": 175, "Te": 58}, "rms_displacement_along_one_axis_at_298_K_Å": {"Sm": 0.074, "O": 0.08, "Te": 0.107}, "rms_displacement_along_one_axis_at_0_K_Å": {"Sm": 0.032, "O": 0.054, "Te": 0.042}, "rms_displacement_by_axis_at_298_K_Å": {"Sm": {"c": 0.077, "perpendicular to c": 0.072}, "O": {"c": 0.091, "perpendicular to c": 0.074}, "Te": {"c": 0.094, "perpendicular to c": 0.113}}}, "ground_state": {"method": "r²SCAN", "program": "our DFT code", "energy_above_hull_meV_per_atom": 0, "magnetic_order_without_4f_moments": "none"}, "notes_on_the_results": {"notes": ["The zone's boundary is listed only where a wave doubles the cell. The softest mode there has 100% of its kinetic energy on Te, and moves the atoms mostly perpendicular to c. Te moves furthest."]}, "run_times": {"this_property": ["Our DFT code, r²SCAN single point, 18 runs: from 13 s (5 atoms, 256 k-points) to 56 s (10 atoms, 128 k-points) on 4 vCPUs (AMD EPYC), summing to 9.9 min.", "Our DFT code, r²SCAN single point, 18 runs (20 atoms, 64 k-points): 19 to 30 s each on 16 vCPUs, summing to 7.0 min.", "Our DFT code, r²SCAN DFPT permittivity and Born charges with their ground state (5 atoms, 147 k-points, 256-point k-mesh for the field's response in a reduced basis, 1,440-point k-mesh for the sum of the electric susceptibility): 3.1 min on 4 vCPUs (AMD EPYC).", "phonopy, phonon spectrum and thermal properties from given force constants (5 atoms): 2 s on 4 vCPUs (Intel Xeon).", "phonopy, phonon density of states from given force constants (5 atoms): 2 s on 4 vCPUs (Intel Xeon).", "phonopy, phonon dispersion from given force constants (5 atoms): 1 s on 4 vCPUs (Intel Xeon).", "Together these used 2.8 vCPU-hours."]}}